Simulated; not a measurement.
{"molecule": "HfH(iPr)3", "what": "The cross section and rate for the ionisation of hydridotriisopropylhafnium by electrons, with its polarisability, in the gas", "formula": "C9H22Hf", "ligands": {"iPr": "isopropyl"}, "about": "Each species is calculated as one molecule in vacuum, in its lowest form found. Molecules are chosen to fill series, and some have never been made.", "series": ["The ions of MH(iPr)3, in the gas", "The ions of HfHX3, in the gas"], "method": {"structure": "The lowest form found of the neutral, a singlet, from starts that the learned potential OrbMol-v2 proposed. It was relaxed in ωB97X-D3(BJ), in PySCF.", "cross_section": "The binary-encounter-Bethe (BEB) model of Kim and Rudd (Phys. Rev. A 50, 3954), a formula with no fitted constant, on the binding and kinetic energies of Hartree–Fock orbitals from PySCF 2.15.1. Those are in def2-TZVP. The level with the largest share (100%) of the orbital that ωB97X-D3(BJ)'s ion lacks is moved to ωB97M-V's vertical ionisation energy, as is any that lies above that, and the others keep Hartree–Fock's energies, which are often too deep. The rates depend strongly on those levels, so they're rougher than the peak. It's the total over all the ions that a collision gives, but leaves out excitation followed by autoionisation. Orbitals of like energies are listed together. Atoms beyond Ne have that basis uncontracted, and SBKJC core potentials, after Huo and Kim (Chem. Phys. Lett. 319, 576). Ionisation from those cores is left out.", "on_G₀W₀'s_levels": "The same sum, on ωB97X-D3(BJ)'s orbitals in that basis, with their binding energies from PySCF's G₀W₀ (density-fitted, by analytic continuation), and with no level moved. Each estimates a band of the photoelectron spectrum, without spin–orbit coupling, though beyond about 20 eV a real band often breaks up into satellites. Levels that DFT puts deeper than 40 eV only keep DFT's energies, and are marked so. A level's make-up is Löwdin's, in the free atoms' orbitals.", "dipole_and_polarisability": "ωB97M-V without its VV10 term, in PySCF, with all electrons in x2c-TZVPPall and diffuse functions. The polarisability is the electronic part alone, from the dipole in small static fields."}, "checks_against_measurements": ["On 1 measured peak cross section of a transition metal's compound, BEB on Hartree–Fock's levels is off by 0.30 Å² (2.0%), but that is too few to judge. BEB on G₀W₀'s levels is off by 9.7%.", "The rates, and the cross sections away from the peak, aren't checked.", "On 23 measured first photoelectron bands of transition metals' compounds (mostly closed shells), G₀W₀ is off by a mean of 0.25 eV (2.6%) and at most 0.7 eV, which passes the limit of 5% that was set beforehand. Their deeper levels aren't checked.", "On 16 measured polarisabilities (of hydrides, halides, three metallocenes and OsO4), ωB97M-V is off by a mean of 0.31 Å³ (3.6%), which passes the limit of 6% that was set beforehand, as do its trends. It had no case like this one, so this counts as unchecked."], "vertical_ionisation_energy_eV": {"ωB97M-V": 8.37, "PBE0-D3(BJ)": 8.01, "r²SCAN-D4": 7.73, "B2GP-PLYP-D3(BJ)": 8.29}, "Hartree–Fock_orbitals_[binding_eV,kinetic_eV,electrons]": [[9.5, 33.3, 6, "moved to the ionisation energy"], [10.9, 18.0, 2], [12.7, 30.3, 4], [12.8, 33.2, 2], [13.1, 29.5, 2], [13.3, 32.7, 4], [14.5, 26.8, 4], [14.8, 26.9, 4], [15.2, 27.3, 4], [15.9, 25.0, 4], [16.4, 24.3, 4], [16.8, 23.7, 4], [21.1, 33.5, 6], [25.3, 34.5, 6], [28.3, 34.5, 6], [44.3, 43.1, 6], [80.9, 33.1, 2], [305.1, 435.9, 18]], "BEB_cross_section_Å²": {"10 eV": 0.976, "12 eV": 2.3, "15 eV": 5.09, "20 eV": 11.8, "30 eV": 21.4, "50 eV": 29.0, "70 eV": 30.4, "100 eV": 29.4, "200 eV": 23.0, "500 eV": 13.3, "1000 eV": 8.04}, "its_peak": {"eV": 71, "Å²": 30.4}, "BEB_rate_coefficient_for_Maxwellian_electrons_m³_per_s": {"kT = 2 eV": {"value": 1.2e-15, "with_the_methods'_highest_and_lowest_ionisation_energies": [1.2e-15, 1.8e-15]}, "kT = 3 eV": {"value": 8e-15, "with_the_methods'_highest_and_lowest_ionisation_energies": [8e-15, 1e-14]}, "kT = 5 eV": {"value": 4.6e-14, "with_the_methods'_highest_and_lowest_ionisation_energies": [4.6e-14, 5.2e-14]}, "kT = 10 eV": {"value": 2.2e-13, "with_the_methods'_highest_and_lowest_ionisation_energies": [2.2e-13, 2.4e-13]}}, "on_G₀W₀'s_levels": {"G₀W₀_levels_[binding_eV,kinetic_eV,electrons,make-up]": [[8.6, 34.0, 6, "59% C 2p"], [10.1, 18.8, 2, "59% H 1s"], [11.9, 30.8, 4, "58% C 2p, 40% H 1s"], [11.9, 34.0, 2, "74% C 2p, 23% H 1s"], [12.2, 30.1, 2, "58% C 2p, 38% H 1s"], [12.3, 33.2, 4, "72% C 2p, 24% H 1s"], [13.6, 27.4, 4, "60% C 2p, 38% H 1s"], [13.9, 27.8, 6, "66% C 2p, 31% H 1s"], [14.2, 28.0, 2, "68% C 2p, 27% H 1s"], [14.7, 25.6, 4, "65% C 2p, 29% H 1s"], [15.2, 24.9, 4, "67% C 2p, 28% H 1s"], [15.5, 24.1, 4, "66% C 2p, 27% H 1s"], [18.6, 34.6, 4, "32% C 2s, 32% H 1s"], [18.9, 33.5, 2, "32% C 2p, 31% C 2s"], [22.3, 35.5, 6, "48% C 2s, 34% H 1s"], [24.4, 35.3, 6, "62% C 2s, 25% H 1s"], [40.2, 43.1, 6, "97% Hf 5p", "DFT's"], [72.5, 33.6, 2, "96% Hf 5s", "DFT's"], [279.2, 435.5, 18, "99% C 1s", "DFT's"]], "BEB_cross_section_Å²": {"10 eV": 0.777, "12 eV": 2.24, "15 eV": 6.02, "20 eV": 13.9, "30 eV": 24.5, "50 eV": 32.5, "70 eV": 33.7, "100 eV": 32.3, "200 eV": 25.1, "500 eV": 14.5, "1000 eV": 8.7}, "its_peak": {"eV": 69, "Å²": 33.7}, "BEB_rate_coefficient_for_Maxwellian_electrons_m³_per_s": {"kT = 2 eV": 1.3e-15, "kT = 3 eV": 8.8e-15, "kT = 5 eV": 5.2e-14, "kT = 10 eV": 2.5e-13}, "agreement": "Its first level, at 8.53 eV, is 2% above ωB97M-V's vertical ionisation energy without its spin–orbit shift. Its peak is 11% above that on Hartree–Fock's levels, and its rate at kT = 3 eV is 10% above theirs."}, "in_ωB97M-V": {"dipole_moment_D": 1.13, "mean_polarisability_Å³": 23.7}, "atoms_in_ωB97X-D3(BJ)_Å": "Hf 0.000 0.000 0.000; H -0.963 1.018 1.271; C -2.351 -1.648 -0.976; C -1.021 -1.941 -0.263; C -0.132 -2.898 -1.069; H -2.978 -0.932 -0.413; H -2.959 -2.560 -1.121; H -2.186 -1.218 -1.980; H -1.237 -2.387 0.728; H -0.665 -3.826 -1.352; H 0.769 -3.197 -0.508; H 0.214 -2.438 -2.013; C 0.704 2.279 -1.467; C -0.071 1.035 -1.935; C 0.496 0.407 -3.205; H 0.549 3.161 -2.113; H 1.791 2.085 -1.441; H 0.406 2.608 -0.447; H -1.133 1.319 -2.089; H 1.523 0.033 -3.046; H 0.543 1.123 -4.048; H -0.114 -0.448 -3.539; C 2.211 0.701 1.487; C 2.084 -0.470 0.505; C 3.235 -0.616 -0.483; H 2.774 0.469 2.406; H 2.690 1.571 1.008; H 1.218 1.069 1.861; H 1.964 -1.411 1.085; H 3.346 0.290 -1.104; H 4.209 -0.785 0.013; H 3.066 -1.460 -1.171", "run_times": ["ωB97X-D3(BJ) relaxations of a neutral species, with its vibrations, and its single points in four functionals and with spin–orbit coupling, and its ions at that structure, its Hartree–Fock orbitals and its dipole in small fields, in PySCF (32 atoms): 2,118 s on 16 vCPUs (Intel Xeon).", "ωB97X-D3(BJ) single points of a neutral and its cation, with the neutral's Hartree–Fock orbitals and G0W0 levels, in PySCF (32 atoms): 568 s on 16 vCPUs (AMD EPYC)."]}